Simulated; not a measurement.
{"formula": "CaLaPt2Si2", "space_group": "P-3m1", "property": "optical response and colour of a metal", "method": {"name": "r²SCAN", "program": "dft", "known_error": "In our tests on 21 metals, its reflectance near 633 nm missed the measured one by 4 percentage points in the median, but by 19 to 28 in copper, TiN and AuAl₂, and in an earlier test by 38 in VN."}, "notes": ["The spectrum is that of independent particles, without local fields or spin–orbit coupling. The free electrons' damping isn't calculated, but taken as 0.1 eV. The transitions between bands are smeared by 0.1 eV, and their lifetimes, which would smooth peaks and dips, are left out.", "r²SCAN misplaces the f levels of La, so the transitions from or to them are unreliable.", "The lowest plasmon is taken as the first energy at which ε₁ rises through zero with an ε₂ under 2, or under 5 if that zero is sharp. The strongest peak of energy loss can lie far higher. Over 8 eV ε₁ often grazes zero, so the plasmon can be many eV wide, and another zero could have counted. Its energy hasn't been tested against measurement."], "values": {"unscreened_plasma_energy_of_free_electrons_eV": 4.76, "least_unscreened_plasma_energy_over_polarisations_eV": 1.94, "polarisation_of_plasmon_and_onset": "across c", "lowest_plasmon_eV": 13.49, "interband_onset_eV": null, "reflectance_percent": {"450 nm": 46, "550 nm": 57, "633 nm": 57, "650 nm": 57}, "permittivity_at_633_nm": {"ε1": -7.6, "ε2": 12}, "interband_ε2": {"0.5 eV": 64, "0.75 eV": 30, "1 eV": 18, "1.25 eV": 20, "1.5 eV": 17, "2 eV": 11, "3 eV": 5.1, "5 eV": 5.3}, "plasmonic_quality_−ε1/ε2_at_633_nm": 0.63, "colour_CIELAB": {"L*": 80, "a*": -3, "b*": 9, "C*": 10}, "sunlight_absorbed_by_an_opaque_piece_percent": 41, "daylight_through_a_10_nm_film_percent": 37, "width_of_hyperbolic_range_eV": 0.11, "absorption_of_a_small_sphere_in_water_um2_per_um3": {"400 to 700 nm": 26, "700 to 1350 nm": 7.0}, "mean_interband_ε2_from_800_to_2500_nm": 27}, "structure": {"cell": {"a": 4.144, "c": 8.756}, "sites": [["Ca", "1a", 0, 0, 0], ["La", "1b", 0, 0, 0.5], ["Pt", "2d", "1/3", "2/3", 0.2451], ["Si", "2d", "1/3", "2/3", 0.7544]], "relaxed_in": "r²SCAN", "starting_structure": "a calculated one from the Alexandria database"}, "ground_state": {"method": "r²SCAN", "program": "dft", "energy_above_hull_meV_per_atom": 56, "magnetic_order": "none"}, "notes_on_the_results": {"notes": ["A reflectance is a flat surface's at normal incidence, and the colour is that of its mirror reflection in daylight. They and ε are means over polarisations. The film is free-standing, and the sunlight is AM1.5G. The sphere is far smaller than the wavelength, and a value for a range is a mean over photon energy.", "The crystal is so anisotropic that the film is calculated from the whole tensor of ε, and not from its mean. The film's value is the daylight that passes through flat grains which are much wider than the wavelength, averaged over all their orientations, for unpolarised light that falls face on. A single crystal 10 nm thick would pass 33 to 42%, depending on its orientation. A film whose grains are far smaller than its thickness would pass 38%, by Bruggeman's effective medium. We haven't tested either model of the grains against a measured film, and grains of a size between them can give a value outside both.", "The free electrons' plasma energy is 4.76 eV (5.7 across c and 1.9 along c). The plasmon is given for light polarised across c, where the crystal conducts best. That polarisation's ε₁ first rises through zero at 3.92 eV, but with an ε₂ of 4.7 that is too damped to count as a plasmon. With such a loss a zero counts only if its width is under a fifth of its energy, and this one's width is 1.31 eV. The lowest zero that is sharp, or has little loss, is the plasmon at 13.49 eV.", "Up to 8 eV, the mean ε₂ of the transitions between bands has local peaks of 7.0 at 3.4 eV and 7.3 at 5.8 eV. For light polarised across c, the ε₂ of the transitions between bands is already over 1 at 0.3 eV, the lowest energy that is looked at, so no onset is given. A clear window, in which it stays under 1 just above the plasmon, is looked for only where the plasmon lies under 5 eV.", "At 633 nm, by axis, ε is −13 + 14i across c and 3.6 + 7.2i along c. Depending on the polarisation, it reflects 70% across c and 30% along c, a contrast of 40 points.", "Between 0.5 and 5 eV, a small sphere of it in water absorbs with its most prominent peak at 4.52 eV, where its cross-section for each volume is 55 μm² per μm³ and ε is 0.68 + 4.7i for the polarisation that absorbs most. The sphere's plasmon needs ε₁ near −3.5 and a small ε₂.", "From 2.14 eV to 2.25 eV the crystal is hyperbolic: ε₁ is negative for one polarisation and positive for another, and in both larger in size than ε₂. The loss matters least at 2.20 eV, where ε is −10 + 8.8i across c and 7.4 + 6.5i along c. Its lower end is set by the positive ε₁, and just beyond it ε is 5.8 + 5.8i along c. Its upper end is set by the positive ε₁, and just beyond it ε is 8.1 + 8.3i along c."]}, "run_times": {"this_property": ["r²SCAN single point with independent-particle optics (6 atoms, 540 k-points, 99 bands, k·p interpolation between the k-points): 42 s on 4 vCPUs (AMD EPYC)."]}}